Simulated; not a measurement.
{"formula": "SrCa2Au3", "space_group": "Cmmm", "property": "Mössbauer parameters", "of": {"nucleus": "197Au"}, "method": {"name": "r²SCAN", "program": "dft", "known_error": "Those of linear gold(I) were 11 to 38% too small, and those of square-planar gold(III) up to 1.9 mm/s off, most of all where the measured one is near zero."}, "notes": ["Spin–orbit coupling is left out, which can move the gradients at and beside Au. In our tests it moved some heavy elements' by next to nothing, and Bi's in Bi₂Se₃ by over half.", "The line was fitted to shifts from −1.47 to +2.45 mm/s, so one outside that range may be further off."], "values": {"sites": {"Au1": {"isomer_shift_mm_per_s": null, "quadrupole_splitting_mm_per_s": 1.1, "Vzz_1e21_V_per_m2": 9.52, "asymmetry": 0.75, "Vzz_axis": "along a"}, "Au2": {"isomer_shift_mm_per_s": null, "quadrupole_splitting_mm_per_s": -0.67, "Vzz_1e21_V_per_m2": -6.12, "asymmetry": 0.49, "Vzz_axis": "along a"}}}, "structure": {"cell": {"a": 5.199, "b": 15.548, "c": 3.68}, "sites": [["Sr", "2a", 0, 0, 0], ["Ca", "4i", 0, 0.3326, 0], ["Au", "2c", 0.5, 0, 0.5], ["Au", "4j", 0, 0.175, 0.5]], "relaxed_in": "r²SCAN", "starting_structure": "a calculated one from the Alexandria database"}, "ground_state": {"method": "r²SCAN", "program": "dft", "energy_above_hull_meV_per_atom": 56, "magnetic_order": "none"}, "notes_on_the_results": {"notes": ["The parameters are for atoms at rest. Velocities are for the γ ray of 77.3 keV. The splitting has the sign of eQVzz, for the ground level's tabulated quadrupole moment Q of +547 mb (Stone, IAEA, INDC(NDS)-0833, 2021). A site's number counts its element's sites in the structure's order.", "At Au1 the isomer shift comes out as +7.06 mm/s.", "At Au2 the isomer shift comes out as +6.46 mm/s.", "By Löwdin's projections in the DFT code, Au1's d orbitals hold 9.70 electrons, and dxy + dx²−y² − (dxz + dyz)/2 − dz² is +0.01, with z along the axis of Vzz; Au2's d orbitals hold 9.71 electrons, and dxy + dx²−y² − (dxz + dyz)/2 − dz² is 0.00, with z along the axis of Vzz. These counts move charge from anions to cations, so they compare only between sites with like neighbours, and to about 0.03 electron. A positive imbalance makes Vzz more positive, but uneven p orbitals, which aren't counted, often outweigh it.", "The isomer shift is against a source in Pt, from the density at the nucleus by a straight line that is fitted to the measured shifts of 12 sites. It misses those by nearly a fifth of their range, so the shift isn't given as a value."]}, "run_times": {"this_property": ["r²SCAN single point with electric field gradients (6 atoms, 2,688 k-points): 60 s on 4 vCPUs (Intel Xeon).", "r²SCAN single point with electric field gradients on a coarser k-mesh as a check (6 atoms, 1,152 k-points): 23 s on 4 vCPUs (Intel Xeon).", "r²SCAN single point (6 atoms, 560 k-points): 38 s on 4 vCPUs (Intel Xeon).", "Together these used 8.1 vCPU-minutes."]}}